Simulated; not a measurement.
{"formula": "Ni3RhB2", "space_group": "C2/m", "property": "relaxed structure and formation energy", "method": {"name": "r²SCAN", "program": "dft", "known_error": "On alloys and other crystals with few anions or none in our tests, it missed measured formation enthalpies by 0.05 eV per atom and volumes by 1.5% on average. Its competing phases and elements may have used any of our builds. Put on one zero, their energies agreed within 0.13 meV per atom in nine of ten, but about one magnetic run in fifty ended in another state."}, "notes": ["A learned potential took the relaxation's first steps, and DFT finished it. No distortion of lower symmetry was looked for, except any that an order of spins or orbitals brings, so the crystal may be unstable against one.", "The hull is built from a list of measured and predicted phases of these elements, in the same method. Most of those were relaxed by a learned potential and then loosely by DFT, which in a few left the potential's cell as it was.", "In our tests the cohesive energies of 22 transition metals missed by 0.4 eV per atom on average, and a compound carries its elements' errors in proportion.", "The states at the Fermi level are averaged over about 0.1 eV.", "A label such as Ni1 counts that element's sites, in the structure's order.", "The formation energy is relative to ferromagnetic fcc Ni, fcc Rh and α-rhombohedral B.", "Our list of phases has no other structure of this formula, so none was compared."], "structure": {"cell": {"a": 11.431, "b": 3.166, "c": 7.217, "beta": 112.77}, "sites": [["Ni", "4i", 0.0751, 0, 0.1718], ["Ni", "4i", 0.1769, 0, 0.5362], ["Ni", "4i", 0.2906, 0, 0.9052], ["Rh", "4i", 0.44, 0, 0.2907], ["B", "4i", 0.1181, 0, 0.9169], ["B", "4i", 0.3648, 0, 0.6492]], "relaxed_in": "r²SCAN", "before_relaxation": {"source": "a calculated one from the Alexandria database", "space_group": "C2/m", "cell": {"a": 11.582, "b": 3.166, "c": 7.361, "beta": 113.51}, "sites": [["Ni", "4i", 0.0757, 0, 0.1706], ["Ni", "4i", 0.1759, 0, 0.5353], ["Ni", "4i", 0.2887, 0, 0.9036], ["Rh", "4i", 0.4412, 0, 0.2906], ["B", "4i", 0.1178, 0, 0.9185], ["B", "4i", 0.364, 0, 0.6504]]}}, "values": {"formation_energy_eV_per_atom": -0.249, "energy_above_hull_meV_per_atom": 58, "cohesive_energy_eV_per_atom": 5.55, "band_gap_eV": 0.0, "states_at_fermi_level_per_eV_per_atom": 0.39, "unenhanced_sommerfeld_coefficient_mJ_per_K2_per_mol_of_atoms": 0.92, "density_g_per_cm3": 8.29, "volume_Å3_per_atom": 10.04, "magnetic_order": "none", "dimensions_of_bonding": 3, "is_polar": false, "nearest_neighbours_Å": {"Ni–B": 1.98, "Rh–B": 2.1}, "neighbours": {"Ni1": "4 B (2 at 1.99, 1 at 2.05 and 1 at 2.08 Å), 4 Ni (3 at 2.41 and 1 at 2.43 Å) and 2 Rh at 2.58 Å [NiB₄ tetrahedron, angles 105 to 116°]", "Ni2": "3 B (1 at 1.98 and 2 at 2.01 Å), 4 Ni (1 at 2.43, 1 at 2.47 and 2 at 2.50 Å) and 2 Rh at 2.67 Å", "Ni3": "4 B (1 at 2.01, 2 at 2.05 and 1 at 2.31 Å), 5 Ni (2 at 2.41, 1 at 2.47 and 2 at 2.49 Å) and 3 Rh (1 at 2.64 and 2 at 2.93 Å)", "Rh": "3 B at 2.10 Å, 7 Ni at 2.58 to 2.93 Å and 1 Rh at 2.79 Å", "B1": "5 Ni (1 at 2.01, 3 at 2.05 and 1 at 2.08 Å) and 2 Rh at 2.10 Å", "B2": "6 Ni (5 at 1.98 to 2.01 and 1 at 2.31 Å) and 1 Rh at 2.10 Å"}, "lowest_mixture_of_other_formulas": [{"formula": "Ni3B", "space_group": "Pnma", "share_of_atoms": 0.4, "formation_energy_eV_per_atom": -0.241, "structure_is_from": "the Materials Project"}, {"formula": "Ni2B", "space_group": "I4/mcm", "share_of_atoms": 0.3, "formation_energy_eV_per_atom": -0.288, "structure_is_from": "the Materials Project"}, {"formula": "Rh5B4", "space_group": "P6_3/mmc", "share_of_atoms": 0.3, "formation_energy_eV_per_atom": -0.413, "structure_is_from": "the Materials Project"}], "energy_above_that_mixture_meV_per_atom": 58}, "notes_on_the_results": {"notes": ["No lower state came from starting with parallel spins."]}, "run_times": {"relaxation_and_ground_state": ["The learned potential PET-OMat, first guess at the structure, which DFT may not use (12 atoms): 12 s on 4 vCPUs (AMD EPYC).", "r²SCAN single point, 2 runs (12 atoms): 10 s (288 k-points, light settings) and 15 s (96 k-points, spin-polarised) on 4 vCPUs (AMD EPYC).", "r²SCAN single point, 3 runs (12 atoms): from 8 s (288 k-points, spin-polarised, light settings) to 16 s (875 k-points) on 16 vCPUs (AMD EPYC), summing to 34 s.", "r²SCAN relaxation, 2 runs (12 atoms, 6 steps): 17 s (384 k-points) and 28 s (875 k-points) on 16 vCPUs (AMD EPYC).", "r²SCAN single point with band energies (12 atoms, 432 k-points, bands at 482 k-points): 17 s on 16 vCPUs (AMD EPYC).", "Together these used 28 vCPU-minutes."]}}